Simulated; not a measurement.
{"material": "amorphous Zr₅₄Ta₂₄Ti₂₂ oxide", "nominal_atomic_percent": {"O": 67.95, "Ta": 7.69, "Ti": 7.05, "Zr": 17.31}, "how_its_cells_were_made": "The learned potential PET-MAD-S 1.6 cooled 6 melts of about 102 atoms (starting temperature 3500 to 4400 K) at 78 to 97 K/ps, with its pressure corrected to DFT's, to 45% of their starting temperature, and then to 300 K in a few ps. VASP, in r²SCAN+rVV10 without spin, then relaxed each glass's atoms and volume at 0 K. Springs kept the hot anions from pairing. So fast a quench leaves more disorder than a real glass has, and the composition may really crystallise or unmix.", "cell": "Number 5 of 6. One cell's values scatter about the glass's.", "atoms_in_the_cell": {"O": 70, "Ta": 8, "Ti": 7, "Zr": 18}, "structure": {"method": "A learned potential's quench, last relaxed in r²SCAN+rVV10 by our DFT code.", "cubic_cell_side_angstrom": 10.858, "positions_angstrom": {"O": [[3.34, 9.72, 3.34], [4.72, 2.85, 3.96], [0.91, 8.54, 4.46], [2.33, 5.51, 0.43], [0.9, 6.79, 6.66], [5.15, 6.0, 10.79], [9.42, 1.61, 1.29], [3.43, 6.78, 4.33], [10.47, 0.3, 9.2], [3.35, 4.25, 6.25], [3.87, 0.75, 1.86], [4.92, 0.18, 5.54], [1.1, 6.4, 2.45], [9.94, 1.61, 6.44], [10.85, 5.4, 10.11], [5.45, 8.39, 5.06], [7.41, 10.04, 5.94], [9.08, 4.61, 2.98], [8.23, 3.5, 10.46], [7.41, 7.27, 3.09], [0.21, 2.44, 10.41], [3.61, 7.53, 1.73], [8.98, 0.67, 3.63], [7.42, 0.62, 0.14], [7.57, 1.63, 5.7], [2.25, 10.62, 8.07], [6.55, 10.23, 3.14], [1.88, 4.6, 8.6], [0.14, 0.11, 4.86], [5.6, 9.91, 7.99], [2.65, 1.06, 4.97], [2.17, 2.87, 1.14], [2.38, 4.64, 3.72], [2.6, 2.54, 9.56], [10.0, 6.3, 4.44], [7.22, 4.47, 8.14], [8.2, 4.69, 5.77], [7.14, 4.72, 1.45], [0.11, 4.15, 1.43], [9.36, 6.45, 7.47], [0.38, 2.68, 3.49], [9.16, 9.14, 4.43], [2.31, 8.24, 10.61], [0.82, 8.83, 1.68], [0.3, 4.07, 5.76], [3.25, 9.16, 6.28], [9.83, 9.54, 6.94], [9.64, 6.88, 1.26], [8.14, 9.54, 9.45], [2.16, 0.37, 10.65], [6.3, 8.34, 0.07], [6.77, 7.53, 8.08], [6.42, 4.78, 4.04], [10.29, 8.2, 9.94], [1.87, 2.0, 7.24], [4.5, 4.97, 2.51], [4.78, 4.06, 8.89], [4.42, 1.79, 7.31], [6.55, 1.81, 2.57], [7.7, 1.56, 8.33], [5.52, 6.07, 6.35], [9.89, 3.48, 8.24], [7.91, 7.25, 5.53], [4.36, 9.67, 0.14], [5.08, 1.07, 9.76], [5.24, 3.27, 0.65], [4.08, 7.56, 8.83], [0.97, 0.42, 2.18], [8.86, 9.65, 1.68], [7.92, 6.13, 10.34]], "Ta": [[2.79, 8.5, 4.61], [7.07, 8.71, 4.29], [7.96, 0.5, 1.99], [7.4, 6.08, 7.11], [3.39, 3.42, 7.91], [4.32, 7.66, 10.73], [5.93, 3.7, 2.45], [9.07, 0.15, 5.49]], "Ti": [[8.13, 5.75, 4.05], [1.33, 4.06, 10.52], [0.55, 2.16, 1.67], [3.22, 0.46, 6.59], [1.44, 0.98, 9.09], [2.87, 5.87, 2.25], [9.79, 9.51, 8.78]], "Zr": [[0.83, 2.03, 5.38], [10.63, 9.83, 3.07], [8.46, 3.08, 6.98], [6.06, 10.24, 9.98], [3.85, 1.86, 0.2], [10.17, 7.68, 5.87], [6.37, 4.59, 10.17], [0.34, 4.81, 3.62], [8.33, 7.96, 0.13], [9.07, 1.83, 10.0], [5.0, 8.02, 7.18], [0.78, 7.1, 0.43], [4.77, 0.85, 3.64], [0.19, 5.14, 7.6], [2.57, 9.85, 1.25], [6.26, 0.7, 6.99], [4.36, 4.96, 4.72], [9.15, 4.94, 0.85]]}}, "density": {"method": "The volume that VASP's r²SCAN+rVV10 gave after the learned potential's quench.", "known_error": "It was 4% from the measured density (root mean square) in 45 oxide glasses and dense films.", "g_per_cm3": 5.89}, "thermal_conductivity": {"method": "Calculated by the harmonic theory of Allen and Feldman, in r²SCAN+rVV10 without spin, by our plane-wave PAW DFT code. That relaxed the cell's atoms again at its volume, to 0.003 eV/Å, and found its force constants by perturbation theory, at 500 eV and Γ. They were interpolated to 4×4×4 wavevectors, with the long-ranged forces of the Born charges. A mode's diffusivity sums its couplings to the others by the heat flux, and we gave that sum's delta function a Gaussian's standard deviation of 1.1 meV, which is four spacings of the lower half of the modes. The modes have Bose–Einstein statistics, and the structure is frozen at every temperature. Anharmonicity, the long free paths of sound waves, any electrons' heat and a film's interfaces are left out.", "known_error": "It usually reads low, and it failed its check on films. For about 55 bulk oxide glasses at room temperature, it gave a median 0.8 of the measured value, and 0.65 to 1.1 for eight in ten. About a quarter of those were measured as diffusivities, which we multiplied by our own heat capacities. For 19 oxide and nitride films the median was 0.8 too, but that range was 0.5 to 1.6, and it predicted the changes between one laboratory's films no better than assuming none. In–Zn and In–Ga–Zn oxides read 0.45 to 0.75, and no oxide of Hf or Zr could be checked. Other temperatures are nearly unchecked, and the cold values can be much lower still, as Si₃N₄'s was at 100 K.", "at_300_k_w_per_m_k": 0.927, "along_x_y_and_z_at_300_k_w_per_m_k": [0.909, 0.93, 0.94], "by_temperature_w_per_m_k": {"100 K": 0.434, "150 K": 0.621, "200 K": 0.758, "250 K": 0.856, "300 K": 0.927, "400 K": 1.02, "500 K": 1.07, "600 K": 1.1}}, "dielectric_response": {"method": "Perturbation theory in r²SCAN+rVV10 by our DFT code, on a shifted 2×2×2 mesh, with the ions' part from the harmonic modes at Γ. One soft mode can dominate that part in a cell.", "known_error": "These weren't themselves checked against measurements. In 356 oxide cells both constants were a median 2% above those of a method in VASP, whose static constant erred by about 25% against measured oxides. That one was 1.6 to 1.8 times too high for five of nine films with much La or Zr, and only 0.4 to 0.6 of the four highest measured constants, those of Nb₂O₅, SrTa₂O₆, LaLuO₃ and a bismuth borate.", "electronic_dielectric_constant": 4.8, "static_dielectric_constant": 30.1, "mean_born_charges_e": {"O": -2.57, "Ta": 6.08, "Ti": 4.85, "Zr": 5.39}}, "run_times": ["r²SCAN+rVV10 relaxation, perturbation theory with a field and Allen–Feldman sums in our DFT code (103 atoms): 588 s on 16 vCPUs (AMD EPYC)."]}